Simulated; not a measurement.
{"formula": "BeSiN2", "space_group": "I-42d", "property": "point defect", "of": {"defect": "Si vacancy"}, "method": {"name": "r²SCAN supercell at one k-point, searched from several starting structures in PBEsol, corrected for its size, and set against HSE06's band edges", "program": "VASP 6.6.1, with our DFT code for the band edges and the permittivity, and pydefect 0.10.1 for the correction"}, "notes": ["Charges from +4 to −4 were calculated, in a supercell of 96 atoms whose images lie 9.5 Å apart. There, at one mean-value k-point, away from Γ, VASP relaxed 59 defect structures with PBEsol, and then, with r²SCAN, the best at each charge that the defect held. A relaxation stops, often at its first step in the second functional, once it is predicted to gain under 4 meV more in the first or 8 meV in the second, and that gain is counted. One that runs out of steps may have up to 50 meV left. The size correction (after Kumagai and Oba) uses a static permittivity of 8.2 to 8.4 by axis.", "The remaining notes are on the crystal's structure and ground state.", "The gap in r²SCAN is typically 20 to 30% too narrow, by our tests."], "caution": "Some of these results are doubtful; see the notes after them.", "structure": {"cell": {"a": 4.051, "c": 8.116}, "sites": [["Be", "4a", 0, 0, 0], ["Si", "4b", 0, 0, 0.5], ["N", "8d", 0.2558, 0.25, 0.125]], "relaxed_in": "r²SCAN", "starting_structure": "a calculated one from the Alexandria database"}, "values": {"stable_charges": null, "transition_levels": null, "formation_energy_with_fermi_level_at_valence_band_top_eV": null, "formation_energy_with_fermi_level_in_mid_gap_eV": null}, "ground_state": {"method": "r²SCAN", "program": "our DFT code", "energy_above_hull_meV_per_atom": 0, "magnetic_order": "none"}, "notes_on_the_results": {"notes": ["The band edges are HSE06's, by our DFT code, 4.9 eV apart. Aligned by the mean electrostatic potential, HSE06's valence-band top lies 0.69 eV below r²SCAN's, and its conduction-band bottom 0.03 eV below r²SCAN's, whose gap is 4.21 eV with the supercell's settings. Unless it is said below, a deep level stays put while those edges move, so its depth changes by that edge's shift.", "The defect's levels aren't settled, since at a charge of 0 a run didn't finish or didn't settle.", "The study goes on without counting those runs of the defect, so none of the numbers below is settled. As the Fermi level rises through the gap, the defect's charge goes from +4 to +3, then +2, then −1, then −2, then −3, then −4. (+4/+3) lies 0.55 eV above the valence-band top and 4.32 eV below the conduction-band bottom. (+3/+2) lies 0.93 eV above the valence-band top and 3.93 eV below the conduction-band bottom. (+2/−1) isn't settled: at a charge of 0, a state that holds its hole may be missing. Whatever that state's energy, the charges +1 and −1 cross 2.08 eV above the valence-band top and 2.79 eV below the conduction-band bottom, so the acceptor level is at least that deep. The charge of +2 may not be stable at all, since the state at a charge of 0 may lie lower. (−1/−2) lies 3.62 eV above the valence-band top and 1.25 eV below the conduction-band bottom. (−2/−3) isn't settled: it comes out 3.85 eV above the valence-band top and 1.02 eV below the conduction-band bottom, but would move towards the trapped hole's level by as much as that one is too deep. The crossing (−2/−4) doesn't depend on that, and lies 4.33 eV above the valence-band top. (−3/−4) lies 4.81 eV above the valence-band top and 0.06 eV below the conduction-band bottom: its hole traps itself on a single N (one with 2 Be and 1 Si neighbours). That comes from the closed shell's own orbital, counted from the band edge, which avoids the self-interaction that spreads such a carrier. This level moves with that edge, so HSE06's shift is no part of its depth.", "At a charge of −4, its 4 nearest N (at first 1.74 Å away) move about 0.2 Å outwards. At a charge of −2, with two unpaired electrons and 79% of the atoms' spin on four N, its 4 nearest N (at first 1.74 Å away) move about 0.2 Å outwards. At a charge of −1, with three unpaired electrons and 79% of the atoms' spin on four N, its 4 nearest N (at first 1.74 Å away) move about 0.2 Å outwards. At a charge of +2, one N atom nearby moves 1.8 Å, into the empty site, and then has 3 N at 1.51 to 1.55 Å. At a charge of +3, with one unpaired electron and 50% of the atoms' spin on one N, one N atom nearby moves 2.1 Å, into the empty site, and then has 3 N at 1.44 Å. At a charge of −3 the defect has the trapped hole. 70% of its orbital is on one N. The N's 2 bonds to Be, of 1.61 Å, lengthen by 0.06 Å, and its bond to Si, of 1.63 Å, lengthens by 0.08 Å.", "Formation energy, not settled: 7.99 eV with the Fermi level in mid-gap (2.41 eV at the valence-band top and 3.23 eV at the conduction-band bottom), under the conditions of growth that favour the defect most, with a chemical potential, counted from the element at 0 K, of −2.18 eV for Si, in equilibrium with N₂ gas at 1000 K and 1 bar and solid Be₃N₂ from the Materials Project. Under the conditions that favour it least, it costs 2.18 eV more.", "At a charge of +2 the defect can capture an electron from the conduction-band bottom, which frees 2.49 eV. Its luminescence isn't settled, since its levels aren't, so these numbers are only for information. The atoms then move, by 1.7 amu^½ Å in mass-weighted distance, and give 1.08 eV to phonons, so the emission peaks at 1.40 eV. Of that relaxation, 0.19 eV is the correction for the cell's size, mostly for the ions' polarisation beyond it. The motion and its forces are only those within the cell. By the forces that set off that motion, the phonons' mean energy is 73 meV, and so the Huang–Rhys factor is 15. That makes the band 0.66 eV wide at half its height in the cold, and 0.70 eV at 300 K. The two states' parabolas cross 0.45 eV up, which is the classical barrier to capture without light. Any error in HSE06's gap passes into these energies. This capture is at the level (+2/+1), 2.38 eV above the valence-band top and 2.49 eV below the conduction-band bottom. That isn't among the levels above, since the state at a charge of +1 misses being stable by 0.20 eV where it comes nearest. In that state, with one unpaired electron and 51% of the atoms' spin on one Si and one N, one N atom nearby moves 1.9 Å, into the empty site, and then has 3 N at 1.51 to 1.54 Å.", "At a charge of 0 at least one starting structure didn't settle, or rearranged the whole cell, and is left out. At a charge of −2 or above, the vacancy's holes can bond the anions around it in many ways. So further starting structures brought those anions together, or moved one towards the empty site. The most promising new structures, if any, were also relaxed in r²SCAN, and count where it finds them clearly lower. A still lower one isn't ruled out.", "These further numbers aren't settled. A state at a charge of 0 isn't counted, since this method can't put a further, loosely held hole on the same footing as the trapped first one. If it is counted, then by r²SCAN's own states, at +4, +3, +2, +1, 0, −1, −2, −3 and −4, without the trapped one, the metastable (0/−1) lies 1.94 eV above the valence-band top, and (+2/−1) lies 2.18 eV above the valence-band top.", "Each charge's spin was chosen at a k-point that splits degenerate levels, and in PBEsol unless another came close there, so a higher one may be the true one. At a charge of +2 and +3 it has in effect become N on Si's site beside a vacancy of N. No barrier to that change was calculated, so a plain vacancy may persist, with other levels. Only the nearest neighbours are listed, so longer bonds may be left out.", "Another form of this crystal is 2 meV per atom lower, so this one may be unstable to a distortion that this supercell can't hold."], "on_the_method": {"known_error": "This sort of defect wasn't checked systematically, but donors' levels deeper than 0.1 eV were 0.4 eV from measured ones on average, and anion vacancies' 0.6 eV; formation energies were 0.5 eV off for Schottky and Frenkel pairs, nearly all in halides, and a like calculation of neutral oxygen vacancies was 0.8 eV off."}}, "run_times": {"this_property": ["Our DFT code, r²SCAN single point (8 atoms, 128 k-points): 5 s on 4 vCPUs (Intel Xeon).", "Our DFT code, HSE06 single point with band energies (8 atoms, 75 k-points, bands at 1 k-point): 8 s on 16 vCPUs (Intel Xeon).", "Our DFT code, r²SCAN single point with band energies (8 atoms, 245 k-points, bands at 4 k-points): 5 s on 4 vCPUs (Intel Xeon).", "Our DFT code, r²SCAN DFPT Γ-point phonons, permittivity and Born charges with their ground state (8 atoms, 128 k-points, further k-points of its own for the field's response): 17 s on 4 vCPUs (AMD EPYC).", "pydefect, finite-size charge corrections, 67 runs: 2 to 5 s each on 4 vCPUs, summing to 2.6 min.", "Its runs, timed or not, include those on the perfect crystal, and any on an element, but not those behind its hull of competing phases."]}}